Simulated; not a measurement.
{"formula": "Ba2Au4InSn3", "space_group": "P-4m2", "property": "Mössbauer parameters", "of": {"nucleus": "197Au"}, "method": {"name": "r²SCAN", "program": "dft", "known_error": "Those of linear gold(I) were 11 to 38% too small, and those of square-planar gold(III) up to 1.9 mm/s off, most of all where the measured one is near zero."}, "notes": ["Spin–orbit coupling is left out, which can move the gradients at and beside Au, In and Sn. In our tests it moved some heavy elements' by next to nothing, and Bi's in Bi₂Se₃ by over half.", "The line was fitted to shifts from −1.47 to +2.45 mm/s, so one outside that range may be further off."], "structure": {"cell": {"a": 4.828, "c": 11.271}, "sites": [["Ba", "2g", 0, 0.5, 0.2419], ["Au", "1a", 0, 0, 0], ["Au", "1b", 0.5, 0.5, 0], ["Au", "2g", 0, 0.5, 0.631], ["In", "1c", 0.5, 0.5, 0.5], ["Sn", "1d", 0, 0, 0.5], ["Sn", "2g", 0, 0.5, 0.8753]], "relaxed_in": "r²SCAN", "starting_structure": "a calculated one from the Alexandria database"}, "values": {"sites": {"Au1": {"isomer_shift_mm_per_s": null, "quadrupole_splitting_mm_per_s": -0.52, "Vzz_1e21_V_per_m2": -4.89, "asymmetry": 0, "Vzz_axis": "along c"}, "Au2": {"isomer_shift_mm_per_s": null, "quadrupole_splitting_mm_per_s": -0.44, "Vzz_1e21_V_per_m2": -4.18, "asymmetry": 0, "Vzz_axis": "along c"}, "Au3": {"isomer_shift_mm_per_s": null, "quadrupole_splitting_mm_per_s": 0.44, "Vzz_1e21_V_per_m2": 4.17, "asymmetry": 0.11, "Vzz_axis": "at right angles to c"}}}, "ground_state": {"method": "r²SCAN", "program": "dft", "energy_above_hull_meV_per_atom": 0, "magnetic_order": "none"}, "notes_on_the_results": {"notes": ["The parameters are for atoms at rest. Velocities are for the γ ray of 77.3 keV. The splitting has the sign of eQVzz, for the ground level's tabulated quadrupole moment Q of +547 mb (Stone, IAEA, INDC(NDS)-0833, 2021). A site's number counts its element's sites in the structure's order.", "At Au1 the isomer shift comes out as +3.02 mm/s.", "At Au2 the isomer shift comes out as +3.01 mm/s.", "At Au3 the isomer shift comes out as +3.70 mm/s.", "By Löwdin's projections in the DFT code, Au1's d orbitals hold 9.66 electrons, and dxy + dx²−y² − (dxz + dyz)/2 − dz² is +0.01, with z along the axis of Vzz; Au2's d orbitals hold 9.66 electrons, and dxy + dx²−y² − (dxz + dyz)/2 − dz² is +0.01, with z along the axis of Vzz; Au3's d orbitals hold 9.62 electrons, and dxy + dx²−y² − (dxz + dyz)/2 − dz² is 0.00, with z along the axis of Vzz. These counts move charge from anions to cations, so they compare only between sites with like neighbours, and to about 0.03 electron. A positive imbalance makes Vzz more positive, but uneven p orbitals, which aren't counted, often outweigh it.", "The isomer shift is against a source in Pt, from the density at the nucleus by a straight line that is fitted to the measured shifts of 12 sites. It misses those by nearly a fifth of their range, so the shift isn't given as a value."]}, "run_times": {"this_property": ["r²SCAN single point with electric field gradients (10 atoms, 1,440 k-points): 3.6 min on 4 vCPUs (Intel Xeon).", "r²SCAN single point with electric field gradients on a coarser k-mesh as a check (10 atoms, 726 k-points): 52 s on 4 vCPUs (Intel Xeon).", "r²SCAN single point (10 atoms, 300 k-points): 44 s on 4 vCPUs (AMD EPYC).", "Together these used 21 vCPU-minutes."]}}